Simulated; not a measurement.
{"formula": "Na3LiTc2O6", "space_group": "C2/m", "property": "Bader charges", "method": {"name": "r²SCAN, with Bader's analysis of the density", "program": "our DFT code", "known_error": "In our tests on over 100 crystals, our DFT code's and VASP's mean charges of an element differed by 0.01 e in the median, and by about 0.3 e at most, in perchlorates, where our DFT code's match a calculation with all the electrons."}, "notes": ["A Bader charge is not an oxidation state: in a salt it's usually smaller, and in an alloy it also counts how the atoms share the space.", "Our own script averages the atoms' charges, and gives any maximum of the density on a bond between two like atoms of a non-metal or metalloid to those atoms.", "The remaining notes are on the crystal's structure and ground state.", "r²SCAN can choose the wrong magnetic order, or give one to a crystal that really has none."], "caution": "The crystal's structure or ground state is in some doubt; see the notes after the results.", "values": {"mean_charges_e": {"Na": 0.87, "Li": 0.9, "Tc": 2.03, "O": -1.26}, "mean_basin_volumes_Å3": {"Na": 7.5, "Li": 3.0, "Tc": 10.8, "O": 13.5}}, "structure": {"cell": {"a": 5.272, "b": 9.142, "c": 5.608, "beta": 108.23}, "sites": [["Na", "2a", 0, 0, 0], ["Na", "4g", 0, 0.3412, 0], ["Li", "2d", 0, 0.5, 0.5], ["Tc", "4h", 0, 0.1674, 0.5], ["O", "4i", 0.2195, 0, 0.7054], ["O", "8j", 0.2442, 0.325, 0.7077]], "relaxed_in": "r²SCAN", "starting_structure": "a calculated one from the Open Quantum Materials Database"}, "ground_state": {"method": "r²SCAN", "program": "our DFT code", "energy_above_hull_meV_per_atom": 0, "magnetic_order": "antiferromagnetic"}, "notes_on_the_results": {"notes": ["The remaining notes are on the crystal's structure and ground state.", "Without a U, the gap in r²SCAN of a compound with moments on an open d shell can be several times too narrow."]}, "run_times": {"this_property": ["Our DFT code, r²SCAN single point with Bader charges (12 atoms, 288 k-points, spin-polarised): 36 s on 16 vCPUs (Intel Xeon)."]}}